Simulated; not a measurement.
{"material": "amorphous Zn₇₃Al₂₇ oxide", "nominal_atomic_percent": {"Al": 12.65, "O": 53.16, "Zn": 34.19}, "how_its_cells_were_made": "The learned potential PET-MAD-S 1.6 cooled 6 melts of about 98 atoms (starting temperature 3100 to 3600 K) at 68 to 80 K/ps, with its pressure corrected to DFT's, to 45% of their starting temperature, and then to 300 K in a few ps. VASP, in r²SCAN+rVV10 without spin, then relaxed each glass's atoms and volume at 0 K. Springs kept the hot anions from pairing. So fast a quench leaves more disorder than a real glass has, and the composition may really crystallise or unmix.", "cell": "Number 5 of 6. One cell's values scatter about the glass's.", "atoms_in_the_cell": {"Al": 12, "O": 51, "Zn": 33}, "structure": {"method": "A learned potential's quench, last relaxed in r²SCAN+rVV10 by our DFT code.", "cubic_cell_side_angstrom": 10.565, "positions_angstrom": {"Al": [[9.04, 7.9, 9.76], [1.64, 1.35, 5.71], [6.9, 3.28, 9.4], [6.94, 7.71, 1.55], [3.86, 3.21, 6.73], [3.13, 3.02, 1.23], [0.1, 0.36, 2.9], [6.72, 6.45, 9.34], [0.66, 4.95, 2.99], [9.01, 8.59, 4.06], [3.95, 7.82, 2.27], [3.67, 8.26, 9.69]], "O": [[3.85, 1.85, 7.85], [7.83, 3.35, 0.31], [8.61, 6.0, 9.78], [3.54, 1.69, 2.37], [0.53, 2.27, 6.73], [5.51, 3.56, 6.39], [1.16, 6.58, 2.76], [2.52, 7.87, 8.4], [1.09, 0.05, 1.49], [2.94, 4.73, 7.05], [0.16, 7.71, 10.38], [7.12, 6.01, 1.96], [8.1, 8.55, 2.56], [1.79, 3.85, 2.11], [5.04, 0.25, 4.58], [7.89, 3.63, 7.92], [9.49, 8.2, 8.03], [6.35, 9.84, 7.28], [0.1, 5.52, 7.56], [8.26, 9.58, 5.28], [9.29, 7.0, 4.69], [8.99, 0.72, 7.86], [4.38, 7.73, 5.93], [3.04, 8.92, 3.35], [10.51, 9.37, 3.67], [2.22, 10.34, 6.05], [1.22, 10.45, 8.87], [3.05, 7.92, 0.75], [9.52, 4.59, 2.59], [5.43, 8.57, 1.71], [7.29, 7.89, 10.37], [4.41, 6.33, 3.06], [6.21, 3.13, 2.97], [8.3, 2.62, 5.04], [9.03, 9.79, 10.43], [2.13, 5.5, 10.05], [0.89, 1.43, 4.06], [9.18, 1.21, 2.51], [7.02, 6.73, 7.61], [6.78, 5.43, 4.91], [4.96, 7.14, 9.3], [6.55, 0.63, 1.62], [6.45, 1.57, 9.35], [4.36, 4.17, 0.9], [0.7, 4.2, 4.57], [2.98, 2.48, 5.39], [1.29, 7.62, 5.99], [4.21, 9.97, 9.68], [5.97, 4.79, 9.34], [10.31, 3.06, 9.47], [2.52, 2.35, 10.35]], "Zn": [[5.64, 8.04, 7.39], [5.35, 0.72, 7.98], [2.76, 10.52, 2.33], [9.96, 6.98, 6.47], [1.35, 3.79, 9.92], [7.66, 2.34, 1.88], [6.74, 4.97, 6.92], [8.26, 5.69, 3.72], [0.16, 1.46, 8.53], [1.3, 8.0, 4.08], [1.02, 6.65, 8.85], [9.83, 2.83, 4.01], [2.88, 0.89, 9.21], [5.44, 10.23, 0.5], [8.56, 5.01, 0.92], [8.79, 2.27, 6.78], [1.49, 6.77, 0.92], [5.33, 1.38, 3.07], [3.71, 9.51, 5.16], [8.45, 9.55, 7.2], [2.3, 2.95, 3.73], [0.5, 9.71, 10.51], [8.04, 0.58, 9.52], [9.4, 4.57, 8.7], [2.86, 6.65, 6.73], [1.08, 4.2, 6.49], [5.26, 6.51, 4.74], [6.55, 3.38, 4.82], [8.26, 10.25, 1.65], [5.51, 4.86, 2.23], [6.59, 10.25, 5.26], [4.11, 5.25, 9.87], [1.42, 9.17, 7.35]]}}, "density": {"method": "The volume that VASP's r²SCAN+rVV10 gave after the learned potential's quench.", "known_error": "It was 4% from the measured density (root mean square) in 45 oxide glasses and dense films.", "g_per_cm3": 4.64}, "thermal_conductivity": {"method": "Calculated by the harmonic theory of Allen and Feldman, in r²SCAN+rVV10 without spin, by our plane-wave PAW DFT code. That relaxed the cell's atoms again at its volume, to 0.003 eV/Å, and found its force constants by perturbation theory, at 500 eV and Γ. They were interpolated to 4×4×4 wavevectors, with the long-ranged forces of the Born charges. A mode's diffusivity sums its couplings to the others by the heat flux, and we gave that sum's delta function a Gaussian's standard deviation of 1.1 meV, which is four spacings of the lower half of the modes. The modes have Bose–Einstein statistics, and the structure is frozen at every temperature. Anharmonicity, the long free paths of sound waves, any electrons' heat and a film's interfaces are left out.", "known_error": "It usually reads low, and it failed its check on films. For about 55 bulk oxide glasses at room temperature, it gave a median 0.8 of the measured value, and 0.65 to 1.1 for eight in ten. About a quarter of those were measured as diffusivities, which we multiplied by our own heat capacities. For 19 oxide and nitride films the median was 0.8 too, but that range was 0.5 to 1.6, and it predicted the changes between one laboratory's films no better than assuming none. In–Zn and In–Ga–Zn oxides read 0.45 to 0.75, and no oxide of Hf or Zr could be checked. Other temperatures are nearly unchecked, and the cold values can be much lower still, as Si₃N₄'s was at 100 K.", "at_300_k_w_per_m_k": 0.725, "along_x_y_and_z_at_300_k_w_per_m_k": [0.741, 0.74, 0.693], "by_temperature_w_per_m_k": {"100 K": 0.433, "150 K": 0.551, "200 K": 0.63, "250 K": 0.685, "300 K": 0.725, "400 K": 0.774, "500 K": 0.802, "600 K": 0.819}}, "dielectric_response": {"method": "Perturbation theory in r²SCAN+rVV10 by our DFT code, on a shifted 2×2×2 mesh, with the ions' part from the harmonic modes at Γ. One soft mode can dominate that part in a cell.", "known_error": "These weren't themselves checked against measurements. In 356 oxide cells both constants were a median 2% above those of a method in VASP, whose static constant erred by about 25% against measured oxides. That one was 1.6 to 1.8 times too high for five of nine films with much La or Zr, and only 0.4 to 0.6 of the four highest measured constants, those of Nb₂O₅, SrTa₂O₆, LaLuO₃ and a bismuth borate.", "electronic_dielectric_constant": 3.56, "static_dielectric_constant": 10.5, "mean_born_charges_e": {"Al": 2.66, "O": -1.93, "Zn": 2.02}}, "run_times": ["r²SCAN+rVV10 relaxation, perturbation theory with a field and Allen–Feldman sums in our DFT code (96 atoms): 469 s on 16 vCPUs (AMD EPYC)."]}